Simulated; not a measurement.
{"formula": "Ba2Fe4AsP3", "space_group": "Amm2", "property": "altermagnetism and spin splitting", "method": {"name": "r²SCAN", "program": "The DFT code and BoltzTraP2 26.3.1", "known_error": "Its classing of a given order agreed with a second analysis for all 137 antiferromagnets in our tests, and r²SCAN overstated the largest splitting by 40% in the one metal that we set against photoemission (Yang et al., arXiv:2405.12575)."}, "notes": ["The remaining notes are on the crystal's structure and ground state.", "r²SCAN puts the magnetic metals Cr, Fe and Co too low in energy beside many of their compounds, so one that has been made can seem unstable, most of all where that element is among its competing phases.", "In square sheets of Fe in tetrahedra, r²SCAN gives moments that are too large, and often a gap. Real crystals with such sheets are mostly metals, with smaller moments or, as in FeSe and LiFeAs, no magnetic order.", "r²SCAN can give a metal moments that are too large, or that the real one lacks, and can choose the wrong order."], "values": {"is_altermagnet": true, "largest_spin_moment_within_a_sphere_μB": 2.66, "wave_type": "d", "mean_splitting_in_the_top_1_eV_of_filled_states_eV": 0.028, "mean_splitting_in_the_bottom_1_eV_of_empty_states_eV": 0.011, "largest_splitting_in_those_filled_states_eV": 0.118, "largest_spin_polarisation_of_a_current_percent": null, "is_clearly_below_other_sorts_of_order": false, "best_other_order_less_best_altermagnet_meV_per_magnetic_atom": null}, "structure": {"cell": {"a": 5.465, "b": 5.673, "c": 12.824}, "sites": [["Ba", "2a", 0, 0, -0.0005], ["Ba", "2b", 0.5, 0, 0.5], ["Fe", "8f", 0.2543, 0.2468, 0.2539], ["As", "2a", 0, 0, 0.647], ["P", "2a", 0, 0, 0.3487], ["P", "2b", 0.5, 0, 0.1552], ["P", "2b", 0.5, 0, 0.8503]], "relaxed_in": "r²SCAN", "starting_structure": "a calculated one from the Materials Project"}, "ground_state": {"method": "r²SCAN", "program": "dft", "energy_above_hull_meV_per_atom": 5, "magnetic_order": "antiferromagnetic"}, "notes_on_the_results": {"notes": ["In the calculated order, spins are parallel out to 2.78 Å, and opposed in all of the Fe–Fe pairs at 2.80 Å and in all at 2.87 Å. The real crystal's pattern can be another.", "It is an altermagnet, of d-wave type. No translation or inversion takes one spin's atoms to the other's, but a twofold rotation does. So the two spins' bands are split, with a sign that changes across two surfaces through Γ. Of the orders that were searched, the best that isn't an altermagnet came out no higher than it. The two oppose about the same shares of the near pairs of spins, so a list of orders by those shares may show them as one. An order that alternates from cell to cell is no altermagnet. For each of the 5 distinct ways to double the cell, the one that is most like this order was also run, with no atom moved from this order's own relaxed structure. The lowest of those, which alternates across the (001) planes, lies 4.1 meV per Fe higher.", "The splittings leave out spin–orbit coupling, and are between each band and the same band of the other spin at its k-point. A mean splitting is over a mesh of 1,009 k-points that is skewed to keep off the planes where symmetry allows no splitting. The largest splitting found in the top 1 eV of the filled states is 0.12 eV, between −0.89 and −0.78 eV from the Fermi level, at the zone-boundary point k = (0.5, 0.5, 0.5). Bands are paired in order of energy, which understates a splitting where they cross. By BoltzTraP2, at 300 K and with one relaxation time for both spins, a current is polarised by 1% at most, which is less than the k-mesh resolves. Here k is in the reciprocal axes of the conventional cell."]}, "run_times": {"this_property": ["r²SCAN single point with band energies (10 atoms, 504 k-points, bands at 504 k-points, spin-polarised): 77 s on 16 vCPUs (AMD EPYC).", "BoltzTraP2, band interpolation and Boltzmann transport for one spin (10 atoms, 4 bands, 296 irreducible k-points): 2 s on 16 vCPUs (AMD EPYC).", "r²SCAN single point, 6 runs (spin-polarised): from 23 s (10 atoms, 288 k-points) to 81 s (20 atoms, 144 k-points) on 16 vCPUs (AMD EPYC), summing to 4.8 min.", "Together these used 97 vCPU-minutes."]}}